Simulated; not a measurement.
{"formula": "Ca2Pd4AuGa3", "space_group": "P-4m2", "property": "Bader charges", "method": {"name": "r²SCAN, with Bader's analysis of the density", "program": "our DFT code", "known_error": "In our tests on over 100 crystals, our DFT code's and VASP's mean charges of an element differed by 0.01 e in the median, and by about 0.3 e at most, in perchlorates, where our DFT code's match a calculation with all the electrons."}, "notes": ["Sites are numbered by element in the order of the structure's list, and are given only where an element's atoms differ by 0.05 e or more.", "A Bader charge is not an oxidation state: in a salt it's usually smaller, and in an alloy it also counts how the atoms share the space.", "Our own script averages the atoms' charges, and gives any maximum of the density on a bond between two like atoms of a non-metal or metalloid to those atoms.", "Electrons between the atoms, as in an electride, count as an atom's unless the density has a maximum there.", "The values leave out spin–orbit coupling."], "values": {"mean_charges_e": {"Ca": 1.44, "Pd": -0.76, "Au": -0.66, "Ga": 0.27}, "charges_of_unlike_sites_e": {"Pd1": -0.63, "Pd2": -0.64, "Pd3": -0.88, "Ga1": 0.35, "Ga2": 0.22}, "mean_basin_volumes_Å3": {"Ca": 13.8, "Pd": 22.2, "Au": 23.1, "Ga": 16.6}}, "structure": {"cell": {"a": 4.095, "c": 11.293}, "sites": [["Ca", "2g", 0, 0.5, 0.2596], ["Pd", "1a", 0, 0, 0], ["Pd", "1b", 0.5, 0.5, 0], ["Pd", "2g", 0, 0.5, 0.6564], ["Au", "1c", 0.5, 0.5, 0.5], ["Ga", "1d", 0, 0, 0.5], ["Ga", "2g", 0, 0.5, 0.8718]], "relaxed_in": "r²SCAN", "starting_structure": "a calculated one from the Alexandria database"}, "ground_state": {"method": "r²SCAN", "program": "our DFT code", "energy_above_hull_meV_per_atom": 94, "magnetic_order": "none"}, "run_times": {"this_property": ["Our DFT code, r²SCAN single point with Bader charges (10 atoms, 432 k-points): 44 s on 4 vCPUs (Intel Xeon)."]}}